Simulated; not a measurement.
{"formula": "Mg5Te4S", "space_group": "P3m1", "property": "electric field gradients and quadrupole couplings", "method": {"name": "r²SCAN+rVV10", "program": "dft", "known_error": "In our tests on 74 crystals, 83 quadrupole couplings of various elements lay typically 10% from the measured ones, and within 25% four times in five, though small ones can be far off."}, "notes": ["The gradients are for atoms at rest. Vzz is the tensor's principal value of largest size. A coupling is the size of eQVzz/h, for the isotope's tabulated quadrupole moment Q (Stone, IAEA, INDC(NDS)-0833, 2021). A site's number counts its element's sites in the structure's order.", "Spin–orbit coupling is left out, which can move the gradients at and beside Te. In our tests it moved some heavy elements' by next to nothing, and Bi's in Bi₂Se₃ by over half.", "The remaining notes are on the crystal's structure and ground state.", "The gap in r²SCAN+rVV10 is typically 20 to 30% too narrow, by our tests.", "With spin–orbit coupling a gap in r²SCAN+rVV10 is usually too narrow, so it needn't be nearer the real one than the gap without."], "structure": {"cell": {"a": 4.452, "c": 36.175}, "sites": [["Mg", "1a", 0, 0, 0], ["Mg", "1a", 0, 0, 0.1863], ["Mg", "1a", 0, 0, 0.3727], ["Mg", "1a", 0, 0, 0.5818], ["Mg", "1a", 0, 0, 0.791], ["Mg", "1b", "1/3", "2/3", 0.0814], ["Mg", "1b", "1/3", "2/3", 0.2677], ["Mg", "1b", "1/3", "2/3", 0.4772], ["Mg", "1b", "1/3", "2/3", 0.6864], ["Mg", "1b", "1/3", "2/3", 0.8956], ["Te", "1a", 0, 0, 0.1091], ["Te", "1a", 0, 0, 0.2955], ["Te", "1a", 0, 0, 0.5046], ["Te", "1a", 0, 0, 0.7137], ["Te", "1a", 0, 0, 0.9228], ["Te", "1b", "1/3", "2/3", 0.4], ["Te", "1b", "1/3", "2/3", 0.6092], ["Te", "1b", "1/3", "2/3", 0.8183], ["S", "1b", "1/3", "2/3", 0.0144], ["S", "1b", "1/3", "2/3", 0.2007]], "relaxed_in": "r²SCAN+rVV10", "starting_structure": "a calculated one from the Alexandria database"}, "values": {"sites": {"Mg1": {"Vzz_1e21_V_per_m2": 0.178, "asymmetry": 0.0, "Vzz_axis": "along c (towards a neighbouring Te)", "isotope": "25Mg", "quadrupole_coupling_size_MHz": 0.856, "highest_NQR_line_MHz": 0.257}, "Mg2": {"Vzz_1e21_V_per_m2": 0.21, "asymmetry": 0.0, "Vzz_axis": "along c (towards a neighbouring Te)", "isotope": "25Mg", "quadrupole_coupling_size_MHz": 1.01, "highest_NQR_line_MHz": 0.304}, "Mg3": {"Vzz_1e21_V_per_m2": 0.21, "asymmetry": 0.0, "Vzz_axis": "along c (towards a neighbouring Te)", "isotope": "25Mg", "quadrupole_coupling_size_MHz": 0.987, "highest_NQR_line_MHz": 0.296}, "Mg4": {"Vzz_1e21_V_per_m2": 0.167, "asymmetry": 0.0, "Vzz_axis": "along c (towards a neighbouring Te)", "isotope": "25Mg", "quadrupole_coupling_size_MHz": 0.806, "highest_NQR_line_MHz": 0.242}, "Mg5": {"Vzz_1e21_V_per_m2": 0.168, "asymmetry": 0.0, "Vzz_axis": "along c (towards a neighbouring Te)", "isotope": "25Mg", "quadrupole_coupling_size_MHz": 0.807, "highest_NQR_line_MHz": 0.242}, "Mg6": {"Vzz_1e21_V_per_m2": -0.86, "asymmetry": 0.0, "Vzz_axis": "along c (towards a neighbouring S)", "isotope": "25Mg", "quadrupole_coupling_size_MHz": 4.13, "highest_NQR_line_MHz": 1.24}, "Mg7": {"Vzz_1e21_V_per_m2": -0.89, "asymmetry": 0.0, "Vzz_axis": "along c (towards a neighbouring S)", "isotope": "25Mg", "quadrupole_coupling_size_MHz": 4.26, "highest_NQR_line_MHz": 1.28}, "Mg8": {"Vzz_1e21_V_per_m2": 0.166, "asymmetry": 0.0, "Vzz_axis": "along c (towards a neighbouring Te)", "isotope": "25Mg", "quadrupole_coupling_size_MHz": 0.8, "highest_NQR_line_MHz": 0.24}, "Mg9": {"Vzz_1e21_V_per_m2": 0.168, "asymmetry": 0.0, "Vzz_axis": "along c (towards a neighbouring Te)", "isotope": "25Mg", "quadrupole_coupling_size_MHz": 0.807, "highest_NQR_line_MHz": 0.242}, "Mg10": {"Vzz_1e21_V_per_m2": 0.19, "asymmetry": 0.0, "Vzz_axis": "along c (towards a neighbouring Te)", "isotope": "25Mg", "quadrupole_coupling_size_MHz": 0.914, "highest_NQR_line_MHz": 0.274}, "Te1": {"Vzz_1e21_V_per_m2": 6.17, "asymmetry": 0.0}, "Te2": {"Vzz_1e21_V_per_m2": 5.86, "asymmetry": 0.0}, "Te3": {"Vzz_1e21_V_per_m2": 3.42, "asymmetry": 0.0}, "Te4": {"Vzz_1e21_V_per_m2": 3.41, "asymmetry": 0.0}, "Te5": {"Vzz_1e21_V_per_m2": 3.76, "asymmetry": 0.0}, "Te6": {"Vzz_1e21_V_per_m2": 3.41, "asymmetry": 0.0}, "Te7": {"Vzz_1e21_V_per_m2": 3.41, "asymmetry": 0.0}, "Te8": {"Vzz_1e21_V_per_m2": 3.4, "asymmetry": 0.0}, "S1": {"Vzz_1e21_V_per_m2": -3.65, "asymmetry": 0.0, "isotope": "33S", "quadrupole_coupling_size_MHz": 6.13, "highest_NQR_line_MHz": 3.07}, "S2": {"Vzz_1e21_V_per_m2": -3.67, "asymmetry": 0.0, "isotope": "33S", "quadrupole_coupling_size_MHz": 6.16, "highest_NQR_line_MHz": 3.08}}}, "ground_state": {"method": "r²SCAN+rVV10", "program": "dft", "energy_above_hull_meV_per_atom": 50, "magnetic_order": "none"}, "run_times": {"this_property": ["r²SCAN+rVV10 single point with electric field gradients (20 atoms, 81 k-points): 21 s on 16 vCPUs (AMD EPYC)."]}}